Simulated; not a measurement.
{"formula": "Al4SiO8", "space_group": "C2/m", "property": "point defect", "of": {"defect": "N on O's site", "site": ["O", "4i", 0.3558, 0, 0.5391]}, "method": {"name": "r²SCAN supercell at one k-point, searched from several starting structures in PBEsol, relaxed in VASP, given its energies by single points in our DFT code, corrected for its size, and set against HSE06's band edges", "program": "VASP 6.6.1 for the supercells' structures, with our DFT code for their energies, our DFT code for the band edges and the permittivity, and pydefect 0.10.1 for the correction", "known_error": "Twenty-four acceptors' levels were 0.26 eV from measured ones on average, and mostly too deep; formation energies were 0.5 eV off for Schottky and Frenkel pairs, nearly all in halides, and a like calculation of neutral oxygen vacancies was 0.8 eV off. All those tests but the oxygen vacancies' had VASP's energies for the supercells, and not our DFT code's. The cells weren't relaxed again in our DFT code, which would usually change the energies only slightly. A capture's relaxation and emission peak are more sensitive to that."}, "notes": ["The remaining notes are on the crystal's structure and ground state.", "The gap in r²SCAN is typically 20 to 30% too narrow, by our tests."], "caution": "Some of these results are doubtful; see the notes after them.", "structure": {"cell": {"a": 11.779, "b": 2.854, "c": 9.036, "beta": 125.56}, "sites": [["Al", "4i", 0.2415, 0, 0.6399], ["Al", "4i", 0.4611, 0, 0.2804], ["Si", "2a", 0, 0, 0], ["O", "4i", 0.1116, 0, 0.6974], ["O", "4i", 0.1577, 0, 0.2116], ["O", "4i", 0.3558, 0, 0.5391], ["O", "4i", 0.4427, 0, 0.0728]], "relaxed_in": "r²SCAN", "starting_structure": "a calculated one from the Open Quantum Materials Database"}, "values": {"host_band_gap_eV": 6.63, "stable_charges": null, "transition_levels": [{"charges": "+2/+1", "above_valence_band_eV": null, "below_conduction_band_eV": null}, {"charges": "+1/0", "above_valence_band_eV": null, "below_conduction_band_eV": null}, {"charges": "0/-1", "above_valence_band_eV": 2.06, "below_conduction_band_eV": 4.57}], "formation_energy_with_fermi_level_at_valence_band_top_eV": {"+2": null, "+1": null, "0": 3.15, "-1": 5.2}, "formation_energy_with_fermi_level_in_mid_gap_eV": 1.89, "growth_for_these_energies": {"favours_the_defect": "most", "chemical_potentials_from_elements_at_0_K_eV": {"N": -1.03, "O": -3.71}, "in_equilibrium_with": ["the phases into which the crystal would decompose, in its place", "N₂ gas at 1000 K and 1 bar", "solid Al₂O₃ from the Materials Project", "solid Al₂SiO₅ from the Materials Project", "solid Si₂ON₂ from the Materials Project"]}, "unpaired_electrons": {"+2": null, "+1": 0, "0": 1, "-1": 0}, "capture_of_a_carrier": {"charge_before": 0, "captures": "electron", "zero_phonon_line_eV": 4.58, "relaxation_energy_eV": 1.67, "mean_phonon_energy_meV": 78, "huang_rhys_factor": null, "classical_barrier_to_nonradiative_capture_eV": null, "emission_peak_if_radiative_eV": 2.9, "emission_width_at_300_K_eV": 0.89}}, "ground_state": {"method": "r²SCAN", "program": "our DFT code", "energy_above_hull_meV_per_atom": 61, "magnetic_order": "none"}, "notes_on_the_results": {"notes": ["Charges from +3 to −1 were calculated, in a supercell of 104 atoms whose images lie 10.7 Å apart. There, at one mean-value k-point, away from Γ, VASP relaxed 16 defect structures with PBEsol, and then, with r²SCAN, the best at each charge that the defect held. A relaxation stops, often at its first step in the second functional, once it is predicted to gain under 4 meV more in the first or 8 meV in the second, and that gain is counted. One that runs out of steps may have up to 50 meV left. The size correction (after Kumagai and Oba) uses a static permittivity of 7.1 to 10.0 by axis. Of three sites it is on the one that is lowest at a charge of −1, by 0.36 and 0.52 eV in PBEsol. Its other charges were started only there, and on another site its levels may differ. Of the four sites that O has, only three were calculated.", "Aligned by the mean electrostatic potential, HSE06's valence-band top lies 0.94 eV below r²SCAN's, and its conduction-band bottom 0.15 eV above r²SCAN's, whose gap is 5.54 eV with the supercell's settings. Unless it is said below, a deep level stays put while those edges move, so its depth changes by that edge's shift.", "The formation energies and levels are from single points in our DFT code with r²SCAN, at the same k-point, on the structures that VASP relaxed: the perfect cell's and the defect's at charges of +3, +2, +1, 0 and −1. The elements' energies are our DFT code's too, as the chemical potentials are. The structures, the spins, the orbitals that decide which states count and the relaxation that follows a capture are VASP's. So are r²SCAN's own gap and band edges above.", "At a charge of −1, it has 4 Al at 1.78 to 1.92 Å, where O had 4 Al at 1.80 to 2.02 Å. At a charge of 0, with one unpaired electron and 70% of the atoms' spin on one N, it has 4 Al at 1.84 to 2.22 Å, where O had 4 Al at 1.80 to 2.02 Å. At a charge of +2, with one unpaired electron and 59% of the atoms' spin on one N, it has 1 O at 1.46 Å and 2 Al at 2.00 Å, where O had 4 Al at 1.80 to 2.02 Å (of which 2 Al are now 2.11 to 2.29 Å away), and one O atom has moved 0.8 Å towards the defect's site.", "These energies put the crystal 61 meV per atom above its competing phases of other formulas, so it is taken as level with them, which narrows the chemical potentials' range or fixes them.", "At a charge of 0 the defect can capture an electron from the conduction-band bottom, which frees 4.58 eV. The atoms then move, by 1.6 amu^½ Å in mass-weighted distance, and give 1.67 eV to phonons, so the emission peaks at 2.90 eV. Of that relaxation, 0.45 eV is the correction for the cell's size, mostly for the ions' polarisation beyond it. The motion and its forces are only those within the cell. By the forces that set off that motion, the phonons' mean energy is 78 meV. That makes the band 0.85 eV wide at half its height in the cold, and 0.89 eV at 300 K. The classical barrier to capture and the Huang–Rhys factor are too sensitive to the small forces that were left on the initial structure to be given. Any error in HSE06's gap passes into these energies. Stiff modes rule the phonons' mean energy, so a Huang–Rhys factor made from it would be a lower bound. In our tests in GaN, this method's emission peaks were 0.15 to 0.9 eV too low.", "The closed shell at a charge of +1 came out unstable beside a stable open one, from whose structure it wasn't started. So a lower form or spin of it may have been missed, and its energy and levels aren't settled.", "These numbers aren't settled, and are only for information. With the Fermi level at the valence-band top, the formation energy came out at 3.01 eV at a charge of +1.", "N₂ and O₂ are taken as no richer than at 1000 K and 1 bar, and all else is at 0 K. With the Fermi level less than 1.43 eV below the conduction-band bottom its energy is below zero, so it would form until it had pushed the Fermi level back. No growth is in equilibrium with so unstable a crystal. Its own atoms' chemical potentials are on average 0.06 eV higher than those that are used, and one element's may be many times that, which would shift the formation energies, but not the levels.", "Its structure at a charge of +1 isn't described here, and may differ by bonds that are broken or made. Only the nearest neighbours are listed, so longer bonds may be left out. HSE06 often makes so wide a gap too narrow, by a few tenths of an eV or, in the widest, by over 2 eV, so levels may lie further from one edge or both than is given, and one just inside the true gap may be missed. The edges' error also passes into the formation energies of charged states, and of those with a shallow or localised carrier.", "With two or more holes, this defect may have a lower structure than the search found, since the atoms around it can then bond or move in more ways than were tried. So the values that this is likeliest to change aren't given, and the others are for the structures that were found."]}, "run_times": {"this_property": ["Our DFT code, r²SCAN single point, 7 runs: from 5 s (13 atoms, 80 k-points) to 2.2 min (104 atoms, 1 k-point, spin-polarised, charged cell) on 4 vCPUs (Intel Xeon), summing to 6.0 min.", "Our DFT code, HSE06 single point with band energies (13 atoms, 48 k-points, bands at 1 k-point): 3.9 min on 16 vCPUs (AMD EPYC).", "Our DFT code, r²SCAN single point with band energies (13 atoms, 144 k-points, bands at 4 k-points): 7 s on 4 vCPUs (AMD EPYC).", "Our DFT code, r²SCAN DFPT Γ-point phonons, permittivity and Born charges with their ground state (13 atoms, 80 k-points, further k-points of its own for the field's response): 16 s on 16 vCPUs (AMD EPYC).", "pydefect, finite-size charge corrections, 19 runs: 2 to 3 s each on 4 vCPUs, summing to 43 s.", "Its runs, timed or not, include those on the perfect crystal, and any on an element, but not those behind its hull of competing phases."]}}